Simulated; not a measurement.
{"property": "core-level binding energies and their shifts (XPS)", "surface": "bare Rh(111)", "species": "SiH2Cl2 (dichlorosilane), after a reaction on the surface. It is split into Cl2Si (bonded to the surface's Rh) and 2 × H (bonded to the surface's Rh). Within the adsorbate 2 Si–H bonds opened.", "structure_from": "r²SCAN+rVV10 in our DFT code relaxed it, after a search with a learned potential. That search was for the whole adsorbate and met this product on the way, so other products may lie lower, and the barrier to it wasn't calculated. In that functional it lies at -3.51 eV from the clean slab and the free adsorbate.", "series": ["Core levels of the products of the adsorption of the chlorosilanes on bare Rh(111), changing the number of Cl", "Core levels of the products of the adsorption of the disubstituted silanes, SiH2X2, on bare Rh(111), changing the group X", "Core levels of the products of the adsorption of SiH2Cl2 on the close-packed faces of bare metals, changing the metal"], "slab": "The slab was cut from the bulk crystal, with 4 atomic layers. The lowest 2 are held at the bulk's places. Here its cell has 64 Rh, Si, 2 H and 2 Cl in all, on 0.99 nm², which makes 1.01 of the added species per nm².", "definition": "A binding energy is the energy that takes one electron out of that atom's core shell, with the other electrons relaxed and the nuclei held, as in the main line of an X-ray photoelectron spectrum (XPS). It counts from the Fermi level. For a shift from a gas, the clean face's work function is added. A shift is this line less the other, so that a positive one is a higher binding energy. Its initial-state part is the change in the depth of the shell's Kohn–Sham level without a hole, and its final-state part is the rest, which is negative where the hole is better screened. Satellites, multiplets and vibrations are left out.", "method": "Plane-wave PAW DFT in VASP 6.6.1, in r²SCAN, RPBE and PBEsol, all on that one structure, with a cutoff of 450 eV, real-space projectors, Gaussian smearing of 0.15 eV, a Γ-centred 3×3 mesh, and the Coulomb kernel cut off across the vacuum. The PAW files are Rh, Si_GW, H and Cl_GW. Each energy is the difference of two self-consistent total energies, with and without the hole (ΔSCF). The hole is spherical and has no spin, and the rest of the core is frozen. The runs have no spin. The electron goes to the Fermi level. Our own classical correction, for a charge and its mirror image with the calculated dipole, takes out the repulsion of the hole's periodic images. Charges are Bader's, from critic2, and count the hole's own. They're only a rough guide to a shift, since a hole makes its atom's basin swell, and the border between two atoms of one element moves easily. So a species' gain of Bader electrons overstates what the hole draws from the slab, most of all where its atom is bonded to the surface. A bond here is a distance within about 0.4 Å of the sum of two covalent radii. For H that is 0.3 Å, so a line's fragment may be named without an H that bridges to the surface.", "scale": "The calculation gives only differences, so each functional is made to match one measured line of each element, which no shift depends on: Si 2p3/2 at 107.1 eV in SiH4 gas (our estimate from the 107.3 eV that Ozaki et al., 2016 give for Si 2p, which we take for the doublet's centre); Cl 2p3/2 at 207.39 eV in HCl gas (as given by Beach, 1985); Rh 3d5/2 at 307.2 eV from the Fermi level in rhodium (as given by the X-Ray Data Booklet).", "known_errors": "Our lab check was on faces of metals, clean and with atoms or small molecules. r²SCAN missed 19 measured shifts of the substrate's own top atoms by 0.07 eV on average, or 20% of their mean size (RPBE by 0.06 eV and PBEsol by 0.06 eV), and by 0.1 at most, and had the right sign in 15 of the 15 of 0.2 eV or more. It missed 34 binding energies by 0.20 eV on average, or 0.05% (RPBE by 0.26 eV and PBEsol by 0.27 eV), and by 0.7 at most. In a change of those from one species or surface to another it missed by 0.29 eV, or 23% of the changes' mean size. That met our own marks. It had no case like this one, with such a species on this sort of substrate, so these values' errors may be larger. On the molecules by which we chose the PAW files, r²SCAN's shifts differed on average from those of all-electron PySCF, whose whole core relaxes, by 0.18 eV for Si (7%; 6 molecules; 0.11 eV in the final-state part alone) and 0.09 eV for Cl (3%; 7 molecules; 0.03 eV in the final-state part alone). No all-electron calculation has tested the frozen core of Rh. In tests on Al, Cu or Ru, a line moved by 0.02 eV on average and 0.07 at most with the holes twice as far apart, at the same coverage (6 holes, in PBEsol); by 0.01 eV on average and 0.02 at most with a finer k-mesh (6 holes, in PBEsol); by 0.04 eV on average and 0.14 at most with a cutoff of 600 eV and exact projectors (6 holes, in r²SCAN). At the top of a tall species the holes' distance moved one by 0.11 eV. No thicker slab of a metal was tested. No shift of a surface species from a free molecule was checked against measurements, and such a one also has the error of the face's vacuum level. The lines are for this coverage, and include the field of the species in the other cells. In three PBEsol tests outside metals, a quarter of the coverage moved a line by 0.14 to 0.37 eV, or 14 to 27% of the species' change to the vacuum level. A line also depends on its structure: bonds 0.02 Å shorter moved one molecule's Hf 4f by 0.22 eV.", "substrate": {"about": "Its own lines are of a hole in a supercell of 64 atoms of the bulk crystal, at the slab's calculated lattice. The scales' crystals have lattices of their own, so even a pure metal's line can differ a little from the one that sets its scale.", "binding_energy_eV": {"Rh 3d5/2": {"r²SCAN": 307.22, "RPBE": 307.22, "PBEsol": 307.22}}, "clean_face's_work_function_eV": {"r²SCAN": 5.14, "RPBE": 4.97, "PBEsol": 5.29}, "work_function_with_the_species_in_r²SCAN_eV": 5.22}, "lines": [{"line": "Si 2p3/2", "atom": "Si1", "which_is": "Si in Cl2Si, bonded to 2 Cl, and to 3 Rh of the surface", "atoms_like_it_with_itself": 1, "bond_lengths_ang": {"Cl": [2.05, 2.16], "surface Rh": [2.26, 2.26, 2.74]}, "height_over_the_clean_face's_outermost_heavy_atom_ang": 1.9, "binding_energy_eV": {"r²SCAN": 100.42, "RPBE": 100.41, "PBEsol": 100.47}, "shifts": [{"from": "free SiH2Cl2's Si bonded to 2 H and 2 Cl", "eV": {"r²SCAN": -3.29, "RPBE": -3.31, "PBEsol": -2.98}, "initial-state_part_in_r²SCAN_eV": 0.2, "final-state_part_in_r²SCAN_eV": -3.49}], "in_r²SCAN": {"bader_charge_without_and_with_the_hole_e": [2.01, 1.0], "species'_gain_of_bader_electrons_with_the_hole": 1.59, "correction_for_the_hole's_images_already_included_eV": 0.0}}, {"line": "Cl 2p3/2", "atom": "Cl2", "which_is": "Cl in Cl2Si, bonded to Si, and to Rh of the surface", "atoms_like_it_with_itself": 1, "bond_lengths_ang": {"Si": [2.16], "surface Rh": [2.52]}, "height_over_the_clean_face's_outermost_heavy_atom_ang": 2.6, "binding_energy_eV": {"r²SCAN": 198.83, "RPBE": 198.84, "PBEsol": 198.82}, "shifts": [{"from": "free SiH2Cl2's Cl bonded to Si", "eV": {"r²SCAN": -2.49, "RPBE": -2.58, "PBEsol": -2.35}, "initial-state_part_in_r²SCAN_eV": 0.72, "final-state_part_in_r²SCAN_eV": -3.21}], "in_r²SCAN": {"bader_charge_without_and_with_the_hole_e": [-0.66, -0.08], "species'_gain_of_bader_electrons_with_the_hole": 0.73, "correction_for_the_hole's_images_already_included_eV": -0.02}}, {"line": "Cl 2p3/2", "atom": "Cl3", "which_is": "Cl in Cl2Si, bonded to Si", "atoms_like_it_with_itself": 1, "bond_lengths_ang": {"Si": [2.05]}, "height_over_the_clean_face's_outermost_heavy_atom_ang": 3.6, "binding_energy_eV": {"r²SCAN": 198.97, "RPBE": 198.97, "PBEsol": 198.91}, "shifts": [{"from": "free SiH2Cl2's Cl bonded to Si", "eV": {"r²SCAN": -2.35, "RPBE": -2.44, "PBEsol": -2.25}, "initial-state_part_in_r²SCAN_eV": 0.17, "final-state_part_in_r²SCAN_eV": -2.52}], "in_r²SCAN": {"bader_charge_without_and_with_the_hole_e": [-0.73, -0.06], "species'_gain_of_bader_electrons_with_the_hole": 0.8, "correction_for_the_hole's_images_already_included_eV": -0.09}}, {"line": "Rh 3d5/2", "atom": "Rh4", "which_is": "surface Rh bonded to 9 Rh, and to Cl and Si of the species", "atoms_like_it_with_itself": 1, "bond_lengths_ang": {"Rh": "2.65 to 2.74", "species Cl": [2.52], "species Si": [2.74]}, "height_over_the_clean_face's_outermost_heavy_atom_ang": 0.1, "binding_energy_eV": {"r²SCAN": 306.95, "RPBE": 306.93, "PBEsol": 306.94}, "shifts": [{"from": "the substrate's own line", "eV": {"r²SCAN": -0.27, "RPBE": -0.29, "PBEsol": -0.28}, "initial-state_part_in_r²SCAN_eV": -0.35, "final-state_part_in_r²SCAN_eV": 0.08}], "in_r²SCAN": {"bader_charge_without_and_with_the_hole_e": [0.04, -0.07], "correction_for_the_hole's_images_already_included_eV": 0.0}}, {"line": "Rh 3d5/2", "atom": "Rh5", "which_is": "surface Rh bonded to H and 9 Rh", "atoms_like_it_with_itself": 4, "bond_lengths_ang": {"H": [1.88], "Rh": "2.62 to 2.74"}, "height_over_the_clean_face's_outermost_heavy_atom_ang": 0.0, "binding_energy_eV": {"r²SCAN": 306.8, "RPBE": 306.8, "PBEsol": 306.79}, "shifts": [{"from": "the substrate's own line", "eV": {"r²SCAN": -0.42, "RPBE": -0.42, "PBEsol": -0.43}, "initial-state_part_in_r²SCAN_eV": -0.47, "final-state_part_in_r²SCAN_eV": 0.05}], "in_r²SCAN": {"bader_charge_without_and_with_the_hole_e": [0.0, -0.12], "correction_for_the_hole's_images_already_included_eV": 0.0}}, {"line": "Rh 3d5/2", "atom": "Rh6", "which_is": "surface Rh bonded to H and 9 Rh, and to Si of the species", "atoms_like_it_with_itself": 2, "bond_lengths_ang": {"H": [1.78], "Rh": "2.68 to 2.75", "species Si": [2.26]}, "height_over_the_clean_face's_outermost_heavy_atom_ang": 0.1, "binding_energy_eV": {"r²SCAN": 307.13, "RPBE": 307.1, "PBEsol": 307.05}, "shifts": [{"from": "the substrate's own line", "eV": {"r²SCAN": -0.09, "RPBE": -0.12, "PBEsol": -0.17}, "initial-state_part_in_r²SCAN_eV": -0.41, "final-state_part_in_r²SCAN_eV": 0.32}], "in_r²SCAN": {"bader_charge_without_and_with_the_hole_e": [-0.37, -0.41], "correction_for_the_hole's_images_already_included_eV": 0.0}}], "agreement_of_the_functionals": {"shifts_whose_sign_they_agree_on": 5, "shifts_whose_sign_they_disagree_on": 0, "other_shifts_within_0.1_eV_of_zero_in_one_or_more": 1, "their_mean_span": "0.14 eV, or 10% of the shifts' mean size"}, "clean_face's_top_atoms'_binding_energies_in_r²SCAN_eV": ["Rh bonded to 9 Rh, 0.0 Å deep: 306.79", "Rh bonded to 12 Rh, 2.2 Å deep: 307.41"], "structure": {"about": "In Å, with z along the outward normal. The atoms with lines are numbered, and the rest of the species and the slab's nearest atoms follow.", "cell_ang": [[10.714, 0.0, 0.0], [-5.357, 9.279, 0.0], [0.0, 0.0, 21.0]], "atoms": ["Si1 0.00 0.00 0.00", "Cl2 1.75 -1.02 0.75", "Cl3 -0.95 0.55 1.73", "Rh4 1.81 -1.04 -1.77", "Rh5 4.41 -5.63 -1.85", "Rh6 -0.94 -1.05 -1.76", "H -2.26 -1.81 -0.84", "H 5.79 -6.42 -0.84", "Rh 0.44 1.34 -1.76", "Rh 3.11 -3.35 -1.88", "Rh 3.11 -4.89 -4.03", "Rh 4.45 -1.02 -1.88", "Rh 1.76 -5.66 -1.88", "Rh 5.76 -3.33 -1.87", "Rh 5.78 -4.89 -4.02", "Rh -2.26 -3.37 -1.85", "Rh 4.45 -7.21 -4.02", "Rh 3.07 -7.96 -1.86", "Rh 1.76 -2.55 -4.01", "Rh 3.09 -0.25 -4.01", "Rh -3.64 -1.00 -1.85", "Rh 0.43 -3.37 -1.88", "Rh 3.13 1.31 -1.88", "Rh -0.91 -2.56 -4.02", "Rh 0.42 -0.24 -3.99", "Rh -2.25 -0.24 -4.02", "Rh 7.15 -5.63 -1.85"]}, "run_times": ["the ground state of a slab in VASP, in PBEsol and then RPBE and then r²SCAN (69 atoms): 1,804 s on 16 vCPUs (AMD EPYC).", "a core hole of a slab in VASP, in PBEsol and then RPBE and then r²SCAN, 6 runs (69 atoms): 1,668 to 3,215 s each on 16 vCPUs (AMD EPYC, Intel Xeon)."]}